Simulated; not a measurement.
{"formula": "SnGe2F6", "space_group": "C2/c", "property": "infrared spectrum", "method": {"name": "r²SCAN+rVV10, from the harmonic vibrations at Γ and the Born charges, with the response to a field in r²SCAN", "program": "dft", "known_error": "In our tests of r²SCAN on 200 measured infrared and Raman lines of 41 crystals, half of the frequencies were within 1.6% and nine in ten within 7%, soft ones worst, but no intensity was compared with a measurement."}, "notes": ["By symmetry, the optical modes are 13Ag + 14Bg, seen in Raman spectra alone; and 12Au + 12Bu, seen in infrared spectra alone.", "Only a few kinds of bond are examined in naming a mode's motion, so it may also stretch others.", "The lines are at their harmonic, transverse frequencies. Stability away from Γ wasn't calculated. Intensities are areas, averaged over directions and for a mole of the formula as it's written. A relative one has the largest as 100, and is null where symmetry forbids the line. Brackets give the direction of the field that is absorbed. Only the main shares of the kinetic energy are given.", "The values leave out spin–orbit coupling.", "The remaining notes are on the crystal's structure and ground state.", "The gap of a halide in r²SCAN+rVV10 is typically 25 to 35% too narrow, by our tests."], "caution": "Some of these results are doubtful; see the notes after them.", "values": {"infrared_active_lines": 24, "strongest_line_cm-1": 330, "its_intensity_km_per_mol": 557, "total_intensity_km_per_mol": 3111, "highest_polar_longitudinal_frequency_cm-1": 580, "lines": [{"frequency_cm-1": 8, "symmetry": "Bg", "relative_intensity": null, "raman_active": true, "kinetic_energy": "Sn 53%, F 32%, Ge 15%"}, {"frequency_cm-1": 36, "symmetry": "Bg", "relative_intensity": null, "raman_active": true, "kinetic_energy": "Sn 43%, Ge 34%, F 24%"}, {"frequency_cm-1": 44, "symmetry": "Bu (⊥ b)", "relative_intensity": 5, "raman_active": false, "kinetic_energy": "Ge 60%, Sn 21%, F 19%", "motion": "shifts GeF₃ groups"}, {"frequency_cm-1": 48, "symmetry": "Ag", "relative_intensity": null, "raman_active": true, "kinetic_energy": "F 34%, Sn 34%, Ge 32%"}, {"frequency_cm-1": 50, "symmetry": "Au (∥ b)", "relative_intensity": 0, "raman_active": false, "kinetic_energy": "F 48%, Ge 38%"}, {"frequency_cm-1": 53, "symmetry": "Bu (⊥ b)", "relative_intensity": 13, "raman_active": false, "kinetic_energy": "F 58%, Sn 36%"}, {"frequency_cm-1": 60, "symmetry": "Bg", "relative_intensity": null, "raman_active": true, "kinetic_energy": "Ge 56%, F 35%", "motion": "shifts GeF₃ groups"}, {"frequency_cm-1": 71, "symmetry": "Ag", "relative_intensity": null, "raman_active": true, "kinetic_energy": "F 68%, Ge 26%", "motion": "shifts GeF₃ groups"}, {"frequency_cm-1": 85, "symmetry": "Ag", "relative_intensity": null, "raman_active": true, "kinetic_energy": "Ge 62%, F 38%", "motion": "shifts GeF₃ groups"}, {"frequency_cm-1": 86, "symmetry": "Bu (⊥ b)", "relative_intensity": 24, "raman_active": false, "kinetic_energy": "F 82%, Sn 16%", "motion": "turns GeF₃ groups"}, {"frequency_cm-1": 87, "symmetry": "Au (∥ b)", "relative_intensity": 0, "raman_active": false, "kinetic_energy": "F 93%", "motion": "turns GeF₃ groups"}, {"frequency_cm-1": 89, "symmetry": "Bg", "relative_intensity": null, "raman_active": true, "kinetic_energy": "F 88%", "motion": "turns GeF₃ groups"}, {"frequency_cm-1": 89, "symmetry": "Au (∥ b)", "relative_intensity": 0, "raman_active": false, "kinetic_energy": "F 59%, Ge 40%", "motion": "shifts GeF₃ groups"}, {"frequency_cm-1": 96, "symmetry": "Bu (⊥ b)", "relative_intensity": 46, "raman_active": false, "kinetic_energy": "F 59%, Sn 34%"}, {"frequency_cm-1": 101, "symmetry": "Bg", "relative_intensity": null, "raman_active": true, "kinetic_energy": "F 60%, Sn 30%"}, {"frequency_cm-1": 108, "symmetry": "Au (∥ b)", "relative_intensity": 5, "raman_active": false, "kinetic_energy": "F 60%, Ge 40%", "motion": "turns GeF₃ groups"}, {"frequency_cm-1": 112, "symmetry": "Ag", "relative_intensity": null, "raman_active": true, "kinetic_energy": "F 47%, Ge 42%"}, {"frequency_cm-1": 118, "symmetry": "Bg", "relative_intensity": null, "raman_active": true, "kinetic_energy": "F 54%, Ge 36%", "motion": "shifts GeF₃ groups"}, {"frequency_cm-1": 123, "symmetry": "Bu (⊥ b)", "relative_intensity": 5, "raman_active": false, "kinetic_energy": "F 49%, Ge 36%, Sn 15%", "motion": "turns GeF₃ groups"}, {"frequency_cm-1": 126, "symmetry": "Bg", "relative_intensity": null, "raman_active": true, "kinetic_energy": "F 54%, Sn 30%, Ge 16%"}, {"frequency_cm-1": 131, "symmetry": "Ag", "relative_intensity": null, "raman_active": true, "kinetic_energy": "F 42%, Ge 37%, Sn 21%"}, {"frequency_cm-1": 138, "symmetry": "Au (∥ b)", "relative_intensity": 12, "raman_active": false, "kinetic_energy": "F 45%, Sn 41%"}, {"frequency_cm-1": 145, "symmetry": "Ag", "relative_intensity": null, "raman_active": true, "kinetic_energy": "F 75%"}, {"frequency_cm-1": 147, "symmetry": "Bg", "relative_intensity": null, "raman_active": true, "kinetic_energy": "F 53%, Ge 33%", "motion": "turns GeF₃ groups"}, {"frequency_cm-1": 160, "symmetry": "Bu (⊥ b)", "relative_intensity": 17, "raman_active": false, "kinetic_energy": "F 76%, Ge 16%", "motion": "turns GeF₃ groups"}, {"frequency_cm-1": 175, "symmetry": "Au (∥ b)", "relative_intensity": 5, "raman_active": false, "kinetic_energy": "F 60%, Ge 38%", "motion": "turns GeF₃ groups"}, {"frequency_cm-1": 189, "symmetry": "Ag", "relative_intensity": null, "raman_active": true, "kinetic_energy": "F 89%", "motion": "turns GeF₃ groups"}, {"frequency_cm-1": 210, "symmetry": "Bu (⊥ b)", "relative_intensity": 15, "raman_active": false, "kinetic_energy": "F 89%", "motion": "bends GeF₃ groups"}, {"frequency_cm-1": 232, "symmetry": "Bg", "relative_intensity": null, "raman_active": true, "kinetic_energy": "F 95%", "motion": "bends GeF₃ groups"}, {"frequency_cm-1": 234, "symmetry": "Bu (⊥ b)", "relative_intensity": 10, "raman_active": false, "kinetic_energy": "F 86%", "motion": "bends GeF₃ groups"}, {"frequency_cm-1": 241, "symmetry": "Au (∥ b)", "relative_intensity": 18, "raman_active": false, "kinetic_energy": "F 85%, Ge 15%", "motion": "bends GeF₃ groups"}, {"frequency_cm-1": 245, "symmetry": "Ag", "relative_intensity": null, "raman_active": true, "kinetic_energy": "F 91%", "motion": "bends GeF₃ groups"}, {"frequency_cm-1": 251, "symmetry": "Au (∥ b)", "relative_intensity": 3, "raman_active": false, "kinetic_energy": "F 88%", "motion": "bends GeF₃ groups"}, {"frequency_cm-1": 253, "symmetry": "Bg", "relative_intensity": null, "raman_active": true, "kinetic_energy": "F 82%, Ge 15%", "motion": "bends GeF₃ groups"}, {"frequency_cm-1": 292, "symmetry": "Ag", "relative_intensity": null, "raman_active": true, "kinetic_energy": "F 88%", "motion": "bends GeF₃ groups"}, {"frequency_cm-1": 297, "symmetry": "Bu (⊥ b)", "relative_intensity": 50, "raman_active": false, "kinetic_energy": "F 67%, Ge 31%", "motion": "bends GeF₃ groups"}, {"frequency_cm-1": 323, "symmetry": "Bg", "relative_intensity": null, "raman_active": true, "kinetic_energy": "F 75%, Ge 20%", "motion": "bends GeF₃ groups"}, {"frequency_cm-1": 325, "symmetry": "Ag", "relative_intensity": null, "raman_active": true, "kinetic_energy": "F 77%, Ge 19%", "motion": "bends GeF₃ groups"}, {"frequency_cm-1": 330, "symmetry": "Bu (⊥ b)", "relative_intensity": 100, "raman_active": false, "kinetic_energy": "F 91%", "motion": "stretches Ge–F antisymmetrically"}, {"frequency_cm-1": 340, "symmetry": "Au (∥ b)", "relative_intensity": 2, "raman_active": false, "kinetic_energy": "F 73%, Ge 21%"}, {"frequency_cm-1": 348, "symmetry": "Bg", "relative_intensity": null, "raman_active": true, "kinetic_energy": "F 89%", "motion": "stretches Ge–F antisymmetrically"}, {"frequency_cm-1": 377, "symmetry": "Ag", "relative_intensity": null, "raman_active": true, "kinetic_energy": "F 89%", "motion": "stretches Ge–F antisymmetrically"}, {"frequency_cm-1": 405, "symmetry": "Au (∥ b)", "relative_intensity": 57, "raman_active": false, "kinetic_energy": "F 96%", "motion": "stretches Sn–F"}, {"frequency_cm-1": 420, "symmetry": "Bu (⊥ b)", "relative_intensity": 69, "raman_active": false, "kinetic_energy": "F 84%, Ge 15%", "motion": "stretches Ge–F"}, {"frequency_cm-1": 436, "symmetry": "Bg", "relative_intensity": null, "raman_active": true, "kinetic_energy": "F 79%, Ge 20%", "motion": "stretches Ge–F"}, {"frequency_cm-1": 446, "symmetry": "Au (∥ b)", "relative_intensity": 33, "raman_active": false, "kinetic_energy": "F 83%, Ge 16%", "motion": "stretches Ge–F antisymmetrically"}, {"frequency_cm-1": 450, "symmetry": "Ag", "relative_intensity": null, "raman_active": true, "kinetic_energy": "F 83%, Ge 17%", "motion": "stretches Ge–F antisymmetrically"}, {"frequency_cm-1": 522, "symmetry": "Bu (⊥ b)", "relative_intensity": 28, "raman_active": false, "kinetic_energy": "F 80%, Ge 20%", "motion": "stretches Ge–F"}, {"frequency_cm-1": 532, "symmetry": "Ag", "relative_intensity": null, "raman_active": true, "kinetic_energy": "F 80%, Ge 20%", "motion": "stretches Ge–F"}, {"frequency_cm-1": 536, "symmetry": "Au (∥ b)", "relative_intensity": 39, "raman_active": false, "kinetic_energy": "F 80%, Ge 20%", "motion": "stretches Ge–F"}, {"frequency_cm-1": 545, "symmetry": "Bg", "relative_intensity": null, "raman_active": true, "kinetic_energy": "F 80%, Ge 20%", "motion": "stretches Ge–F"}]}, "structure": {"cell": {"a": 10.652, "b": 9.67, "c": 7.577, "beta": 132.75}, "sites": [["Sn", "4e", 0, 0.1089, 0.25], ["Ge", "8f", 0.1555, 0.3749, 0.0901], ["F", "8f", 0.1058, 0.0701, 0.7139], ["F", "8f", 0.2062, 0.4032, 0.3788], ["F", "8f", 0.2293, 0.1965, 0.183]], "relaxed_in": "r²SCAN+rVV10", "starting_structure": "a calculated one from the Alexandria database"}, "ground_state": {"method": "r²SCAN+rVV10", "program": "dft", "energy_above_hull_meV_per_atom": 81, "magnetic_order": "none"}, "notes_on_the_results": {"notes": ["The Born charges, as means over directions and each element's atoms, are 3.24 for Sn, 2.49 for Ge and −1.37 for F. A line's dipole needn't follow from the mean Born charges, since their principal values run from −2.74 to −0.53 for F.", "The lowest vibration at Γ, at 8 cm⁻¹, is too near zero to tell whether the crystal would distort.", "The remaining notes are on the crystal's structure and ground state.", "Started from a learned potential's guess instead, DFT relaxes the crystal into another form, with space group C2/c and 17.38 Å³ per atom, which is 10 meV per atom lower, and which the energy above the hull doesn't count."]}, "run_times": {"this_property": ["r²SCAN+rVV10 finite-difference Γ-point phonons with their ground state (18 atoms, 32 k-points): 83 s on 16 vCPUs (AMD EPYC).", "r²SCAN DFPT permittivity and Born charges with their ground state (18 atoms, 32 k-points, further k-points of its own for the field's response): 14 s on 16 vCPUs (AMD EPYC).", "Together these used 26 vCPU-minutes."]}}